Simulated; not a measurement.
{"formula": "C6H6O5S", "space_group": "P2_1/c", "property": "spin–orbit splittings at the band edges", "method": {"name": "r²SCAN with spin–orbit coupling", "program": "dft", "known_error": "In our tests on 11 semiconductors with no atom heavier than tellurium, r²SCAN's split-off energies were typically 5% under the measured ones (in Carrier and Wei, arXiv:cond-mat/0403409), while its gaps are usually too narrow, and its spin splittings have had only one test against measurement (Sakano et al., arXiv:1205.3005)."}, "notes": ["The bands, and so the gap, were made self-consistent with spin–orbit coupling, with no atom moved.", "The crystal has an inversion, which with time reversal keeps every level twofold, so no band's spins are split.", "Coordinates of k are in the reciprocal axes of the conventional cell.", "The remaining notes are on the crystal's structure and ground state.", "In a crystal of molecules, the gap in r²SCAN+rVV10 was typically 35 to 45% narrower than by G₀W₀ in our tests."], "values": {"r²SCAN_gap_without_the_coupling_eV": 2.84, "r²SCAN_gap_with_the_coupling_eV": 2.84, "valence_top_at": "Γ", "conduction_bottom_at": "zone-boundary point k = (0.5, 0, 0)", "valence_spin_splitting_meV": 0, "valence_spin_splitting_coefficient_α_eV_Å": 0, "conduction_spin_splitting_meV": 0, "conduction_spin_splitting_coefficient_α_eV_Å": 0}, "structure": {"cell": {"a": 5.626, "b": 17.635, "c": 9.3, "beta": 126.53}, "sites": [["C", "4e", 0.0266, 0.0278, 0.2733], ["C", "4e", 0.2073, 0.0072, 0.7231], ["C", "4e", 0.2622, 0.0812, 0.7521], ["C", "4e", 0.2752, 0.1402, 0.0155], ["C", "4e", 0.397, 0.6953, 0.188], ["C", "4e", 0.4377, 0.199, 0.1167], ["H", "4e", 0.1008, 0.7434, -0.0308], ["H", "4e", 0.2717, 0.1149, 0.3471], ["H", "4e", 0.2501, 0.0875, 0.0658], ["H", "4e", 0.3292, 0.5278, 0.1916], ["H", "4e", 0.4287, 0.1101, 0.7479], ["H", "4e", 0.4483, 0.2509, 0.0581], ["O", "4e", 0.0987, 0.0969, 0.3425], ["O", "4e", 0.115, 0.2224, 0.7353], ["O", "4e", 0.1417, 0.5048, 0.7129], ["O", "4e", 0.2222, 0.7534, 0.1028], ["O", "4e", 0.4165, 0.6424, 0.1087], ["S", "4e", 0.0485, 0.1466, 0.7797]], "relaxed_in": "r²SCAN+rVV10", "starting_structure": "a measured one from the Crystallography Open Database"}, "ground_state": {"method": "r²SCAN+rVV10", "program": "dft", "energy_above_hull_meV_per_atom": 269, "magnetic_order": "none"}, "notes_on_the_results": {"notes": ["Without the coupling, neither edge is a threefold level that lies clear of the other bands, so no split-off energy is given.", "The remaining notes are on the crystal's structure and ground state.", "Its volume ends 6% smaller than in the measured structure from which it began. The calculation leaves out thermal and zero-point expansion."]}, "run_times": {"this_property": ["r²SCAN single point, 2 runs (72 atoms): 19 s (12 k-points) and 39 s (64 k-points) on 16 vCPUs (Intel Xeon).", "r²SCAN single point with band energies, 2 runs (72 atoms, 12 k-points): 39 s (bands at 28 k-points) and 54 s (bands at 41 k-points) on 16 vCPUs (Intel Xeon).", "r²SCAN+SOC single point with band energies (72 atoms, 12 k-points, with a search for the band edges over many further k-points): 56 s on 16 vCPUs (Intel Xeon).", "Together these used 55 vCPU-minutes."]}}